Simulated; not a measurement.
{"formula": "V2O5", "space_group": "C2/m", "property": "Seebeck coefficient against doping and temperature", "of": {"carriers": "holes"}, "method": {"name": "Boltzmann equation at a constant relaxation time, on r²SCAN's bands with spin–orbit coupling", "program": "The DFT code and BoltzTraP2 26.3.1", "known_error": "In our only tests with gaps over 1 eV in r²SCAN, on three oxides and TiCoSb, whose gaps reach 2.2 eV, it fell short of all 14 measured coefficients, typically by a third. Our checks add no k-points between the lines that a note describes, so a value can occasionally be off by several times what they show, above all where many bands cross near an edge, as in a supercell."}, "notes": ["Each mass is that of one parabolic band with as many holes and the same conductivity or Seebeck coefficient.", "While one sign of carrier conducts, the coefficient depends on how the relaxation time changes with energy, and not on its length. The second set of values has scattering in proportion to the density of states, which in doped crystals missed measurements by more, nearly always falling short, and sometimes had the wrong sign.", "Doping only moves the Fermi level in the static crystal's bands, which is crude at 10²¹ per cm³. Phonon drag and polarons are left out, and whether the crystal can be so doped or so heated isn't calculated.", "The remaining notes are on the crystal's structure and ground state.", "The gap in r²SCAN is typically 20 to 30% too narrow, by our tests."], "caution": "Some of these results are doubtful; see the notes after them.", "structure": {"cell": {"a": 15.451, "b": 3.565, "c": 10.154, "beta": 110.54}, "sites": [["V", "4i", 0.1171, 0, 0.1145], ["V", "4i", 0.2907, 0, 0.414], ["V", "4i", 0.3398, 0, 0.1114], ["O", "2a", 0, 0, 0], ["O", "4i", 0.1123, 0, 0.2672], ["O", "4i", 0.1825, 0, 0.9438], ["O", "4i", 0.2439, 0, 0.5744], ["O", "4i", 0.2672, 0, 0.2235], ["O", "4i", 0.3637, 0, 0.9258], ["O", "4i", 0.3978, 0, 0.4792], ["O", "4i", 0.4404, 0, 0.2202]], "relaxed_in": "r²SCAN", "starting_structure": "a calculated one from the Materials Project"}, "values": {"net_doping_per_cm3": [1e+18, 1e+19, 1e+20, 1e+21], "seebeck_coefficient_microvolt_per_K": {"300 K": [722, 524, 324, 116], "600 K": [753, 555, 356, 150], "900 K": [783, 586, 387, 188]}, "seebeck_coefficient_with_scattering_by_density_of_states_microvolt_per_K": {"300 K": [759, 560, 361, 150], "600 K": [776, 577, 378, 166], "900 K": [780, 584, 385, 176]}, "seebeck_coefficient_by_axis_microvolt_per_K": {"best conducting": {"300 K": [730, 531, 332, 124], "600 K": [761, 562, 363, 157], "900 K": [786, 589, 390, 190]}, "second": {"300 K": [700, 502, 302, 86], "600 K": [719, 520, 320, 107], "900 K": [751, 552, 354, 156]}, "third": {"300 K": [652, 453, 254, 60], "600 K": [920, 722, 530, 394], "900 K": [996, 798, 600, 396]}}, "conductivity_over_relaxation_time_1e18_per_ohm_m_s": {"300 K": [0.0041, 0.041, 0.41, 3.9], "600 K": [0.0036, 0.036, 0.36, 3.4], "900 K": [0.0032, 0.032, 0.32, 3.0]}, "conductivity_over_relaxation_time_by_axis_1e18_per_ohm_m_s": {"best conducting": {"300 K": [0.0093, 0.093, 0.93, 9.1], "600 K": [0.0088, 0.088, 0.87, 8.5], "900 K": [0.008, 0.079, 0.79, 7.6]}, "second": {"300 K": [0.003, 0.03, 0.29, 2.4], "600 K": [0.0021, 0.021, 0.21, 1.7], "900 K": [0.0016, 0.016, 0.15, 1.3]}, "third": {"300 K": [4.7e-05, 0.00046, 0.0044, 0.023], "600 K": [4.6e-05, 0.00046, 0.0046, 0.052], "900 K": [0.00011, 0.0011, 0.011, 0.14]}}, "undoped_seebeck_coefficient_microvolt_per_K": {"900 K": -590}, "undoped_seebeck_coefficient_with_scattering_by_density_of_states_microvolt_per_K": {"900 K": -837}, "undoped_seebeck_coefficient_by_axis_microvolt_per_K": {"best conducting": {"900 K": -646}, "second": {"900 K": 134}, "third": {"900 K": 154}}, "undoped_conductivity_over_relaxation_time_1e18_per_ohm_m_s": {"900 K": 0.00018}, "undoped_conductivity_over_relaxation_time_by_axis_1e18_per_ohm_m_s": {"best conducting": {"900 K": 0.00049}, "second": {"900 K": 3.6e-05}, "third": {"900 K": 2.6e-06}}, "undoped_carriers_of_each_sign_per_cm3": {"900 K": 1.2e+16}, "fermi_level_below_the_valence_band_top_eV": {"300 K": [-0.17, -0.11, -0.05, 0.03], "600 K": [-0.37, -0.25, -0.13, 0.01], "900 K": [-0.58, -0.41, -0.23, -0.02]}, "conductivity_mass_in_electron_masses": {"300 K": [6.9, 6.9, 6.9, 7.3], "600 K": [7.7, 7.7, 7.8, 8.3], "900 K": [8.8, 8.8, 8.8, 9.4]}, "seebeck_mass_in_electron_masses": {"300 K": [5.9, 5.9, 5.7, 4.3], "600 K": [3.7, 3.7, 3.7, 3.0], "900 K": [3.2, 3.2, 3.1, 2.9]}, "highest_power_factor_over_relaxation_time_1e10_W_per_m_K2_s": {"300 K": 6.5, "600 K": 8.2, "900 K": 11}, "doping_at_that_power_factor_per_cm3": {"300 K": 5e+20, "600 K": 6e+20, "900 K": 1e+21}, "seebeck_coefficient_at_that_power_factor_microvolt_per_K": {"300 K": 188, "600 K": 192, "900 K": 188}, "gap_of_these_bands_eV": 1.77}, "ground_state": {"method": "r²SCAN", "program": "dft", "energy_above_hull_meV_per_atom": 35, "magnetic_order": "none"}, "notes_on_the_results": {"notes": ["The holes are so heavy that they may hop rather than move in bands, which the calculation assumes.", "The bands have a gap of 1.77 eV, against a gap of 1.78 eV without spin–orbit coupling.", "Within 0.3 eV of their top, the valence bands have maxima at a point near k = (0.01, 0.44, −0.5) (2 valleys), at a point near k = (0.99, 0.25, −0.5) (2 valleys, 0.26 eV lower) and at Γ (one valley, 0.28 eV lower). Here k is in the reciprocal axes of the conventional cell. Valleys with a barrier of under 15 meV between them count as one. Where two bands cross, the interpolation can make the crossing look like a valley.", "The sums count the calculated bands' states within 1.2 eV of the band edges, with BoltzTraP2's limit on the Fermi function's argument (fd._FD_XMAX) set to 60. For the second set, our script finds the mean squared velocity at each energy in bins of 0.005 meV, on up to eight randomly shifted k-meshes.", "BoltzTraP2 interpolated the bands from 1,743 k-points that symmetry leaves distinct, and misses further points near the edges by about 1 meV. The crystal's lattice planes lie up to 9.5 Å apart, so each k-point near a band edge was put on a line of 16 across the zone, at right angles to those planes. As a check, the sums were repeated with lines of half as many, and with a Fourier series that is smoother from one line to the next, each time with other random shifts. That changes the given tables of Seebeck coefficients and conductivities by 3% or less, with a coefficient's size taken as at least 86 μV/K and at most 500.", "The undoped values hang on the gap, and the coefficient above all on the assumption that electrons and holes have the same relaxation time. At 900 K they hold only for a perfect crystal, since a real one's defects can outnumber so few carriers. At 300 and 600 K so few carriers cross the gap that they aren't given.", "The values without an axis are for grains of all orientations side by side. In so low a symmetry the axes are the conductivity's principal ones, which are found anew at each doping and temperature. It can conduct under 5% as well along the third as it does at best, so the coefficient there is of little use.", "The highest power factor is sought among the dopings of 10¹⁷ to 10²¹ per cm³ that give the coefficient the carriers' own sign, and leave the Fermi level within 0.5 eV of the gap. At 900 K it is still rising at one of those limits.", "The remaining notes are on the crystal's structure and ground state.", "The crystal lies 35 meV per atom above another structure of this formula, one from our own calculations in space group P4/n.", "Another structure of this formula, a measured one (COD 2020756) in space group Pmmn, lies 23 meV per atom below the crystal."]}, "run_times": {"this_property": ["r²SCAN+SOC single point with band energies, 2 runs (21 atoms, 60 k-points): 31 s (bands at 56 k-points) and 73 s (bands at 177 k-points) on 16 vCPUs (AMD EPYC).", "r²SCAN+SOC single point with band energies, 7 runs (21 atoms, 60 k-points): from 69 s (bands at 222 k-points) to 4.0 min (bands at 223 k-points) on 16 vCPUs (Intel Xeon), summing to 18 min.", "BoltzTraP2, band interpolation and Boltzmann transport, 3 runs (21 atoms, 13 bands): from 39 s (883 irreducible k-points) to 62 s (1,743 irreducible k-points) on 4 vCPUs (Intel Xeon), summing to 2.7 min.", "BoltzTraP2, band interpolation and search for valleys (21 atoms, 13 bands, 193 irreducible k-points): 2 s on 4 vCPUs (AMD EPYC).", "Together these used 5.3 vCPU-hours."]}}